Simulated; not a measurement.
{"formula": "GaP", "crystal": "GaP", "space_group": "F-43m", "property": "how much a point defect lowers the lattice thermal conductivity", "of": {"defect": "Sb on P's site", "site": "4c (0.25, 0.25, 0.25)", "charge": 0, "unpaired_electrons": 0, "guest's_distance_from_that_site_in_r²SCAN_Å": 0.0, "masses_amu": {"Sb": 121.8, "P": 31.0}, "1e20_per_cm3_as_percent_of_the_atoms": 0.2}, "series": ["Defects on P's site in GaP, at a charge of 0, as scatterers of heat", "Sb on P's site in GaP, at each charge, as a scatterer of heat", "Sb on P's site in different crystals, at a charge of 0, as a scatterer of heat"], "method": {"programs": "VASP 6.6.1 for the forces, phono3py 4.13 for three-phonon scattering and the Boltzmann equation, FourPhonon 1.3 for four-phonon scattering, and our own scripts for the sum over the three lowest branches, isotope scattering (by Tamura's formula), relaxations, force constants and T-matrix", "steps": ["The defect's spin and starting structure were taken from a separate search of ours in VASP, among several structures. By that search's energies in r²SCAN, set against HSE06's band edges, this is its stable charge for Fermi levels from 0 to 2.26 eV above the valence-band top, in a gap of 2.26 eV.", "It was relaxed in r²SCAN in supercells of 64 and 216 sites, and from r²SCAN's structure in HSE06 and in PBEsol in 64, each at that method's own lattice constants. Since one k-point can distort a defect in the small supercell, r²SCAN relaxed it there with 4 symmetric ones, and the force that one alone then leaves was taken out of the other two methods' relaxations. Its distances and stretching constants are given for the large supercell in r²SCAN, and for the small one in the other two.", "In each of those, force constants were calculated for the guest and its first neighbours, and for any far-moved or spin-bearing atoms and their neighbours, by moves of ±0.02 Å, with symmetry used for equivalent atoms. In r²SCAN's small supercell that was done for the nearest 17 atoms, out to about the second neighbours, and every method takes the outer ones' part from there. HSE06 and PBEsol take the change from the small supercell to the large one from r²SCAN. Further out, to about 11 Å, the change in the force constants comes from the defect's strain and the pure crystal's third-order constants.", "Each phonon's rate of scattering is the T-matrix's, which holds to all orders for one defect in an endless crystal (after Mingo and others, 2010). It's averaged over the defect's orientations, multiplied by the concentration, and added to the phonon's other rates. A rate that is given for a frequency is a weighted mean over the phonons within about 12% of it, each scaled to it as the fourth power (or within about 20% and as the square, for the pure crystal's). So near a sharp resonance it can be far from the rate at that very frequency. Mass and bonds interfere, so their separate parts don't add up to the whole. A resonance here is a frequency at which one scattering channel's phase shift rises through an odd multiple of π/2, where that channel scatters as strongly as it can. It may be sharp or very broad, and is counted only if the shift goes on by at least 0.1π before it falls back. The shifts are found with the crystal's spectrum smoothed over about 0.2% of its highest frequency, so a resonance that needs a sharper feature of that spectrum, such as a flat band's edge, isn't counted. In 200 tests on coarser grids of frequencies and wavevectors, 96% gave the same result within 3%. In the others the lowest resonance moved by up to 60%, or was found on only one grid.", "The pure crystal was relaxed in each method, at 0 K and with no thermal expansion. HSE06's was relaxed in r²SCAN with the hybrid's change in the forces and stress added, as found in a supercell of 64 atoms.", "Its harmonic force constants come from moving each atom by ±0.02 Å, in r²SCAN in a supercell of 216 atoms. HSE06's and PBEsol's are those, plus the method's own difference from r²SCAN in 64 atoms. Each supercell has one k-point, away from Γ, and a cutoff of 420 eV. The host's Ga has its d shell in the PAW core. The dipoles' long-range part has VASP's Born charges in PBEsol, and the electronic permittivity in r²SCAN from our DFT code. It's multiplied by 1.02 in HSE06 and 0.89 in PBEsol, as fitted to their distant force constants.", "Its third- and fourth-order constants were fitted to the forces in small, randomly shaken supercells, in r²SCAN and in PBEsol. HSE06 has no fit of its own. It takes r²SCAN's, with the third order multiplied by 1.01, the ratio of the two methods' cubic forces in one shaken supercell.", "The conductivity is the lattice's alone, with three-phonon, four-phonon and natural isotope scattering, and is a mean over directions unless one is named. Relaxation times were summed over a mesh of 29,791 wavevectors, except in the three lowest branches, which our own script summed over 6,000 distinct ones that crowd towards Γ. There the three- and four-phonon rates are interpolated, with the three-phonon ones near Γ calculated on meshes two and four times as fine. For longer waves than were calculated, both are taken to fall as the square of the frequency. What the full solution of the Boltzmann equation adds to the relaxation times' result was taken from a mesh of 9,261 wavevectors, and the tunnelling between branches was added."], "known_error": "This method missed our pass mark against measurements at 300 K. For 11 impurities that give few free carriers, r²SCAN's added thermal resistivity is typically off by a factor of 1.6, either way, where the mark was 1.5. The worst three are off by 2.5 to 3, and the conductivity itself typically by 22%. Of 21 pairs of their samples that differ clearly, 15 are in the right order. A twelfth impurity gave no result. The change in the force constants is cut off beyond the nearest atoms, in every method alike. Against r²SCAN's own forces for a frozen sound wave, on ten dopants, that put the bonds' part of the scattering off by about 10% in the middle of the acoustic band, and by a typical factor of 1.5 (2.7 at worst) at the lowest frequencies tested, either way. Against published calculations of 12 defects, r²SCAN's added resistivity is within 40% for nine. For three shallow dopants it's about two to four times smaller than theirs, which we haven't explained."}, "results": {"r²SCAN": {"mean_conductivity_at_300_K_W_per_m_K": {"pure": 103, "1e17 per cm³": 102, "1e18 per cm³": 97.2, "1e19 per cm³": 74.5, "1e20 per cm³": 41.5, "1e21 per cm³": 18.9}, "defects_per_cm3_that_lower_it_by": {"a tenth": 2.1e+18, "half": 4.8e+19}, "with_1e20_defects_per_cm3": {"fall_at_300_K_percent": 60, "added_thermal_resistivity_at_300_K_m_K_per_kW": 14, "conductivity_at_300_K_with_part_of_the_scattering_W_per_m_K": {"the change of mass alone": 45.4, "the change of the bonds alone": 83.8}, "other_conductivities_W_per_m_K": {"at 200 K": {"pure": 173, "with_defects": 60.5}, "at 400 K": {"pure": 71.1, "with_defects": 32.3}, "at 600 K": {"pure": 42.1, "with_defects": 22.7}, "with boundaries that limit free paths to 20 nm, at 300 K": {"pure": 8.03, "with_defects": 6.5}, "with boundaries that limit free paths to 100 nm, at 300 K": {"pure": 22.3, "with_defects": 13.8}, "with boundaries that limit free paths to 1000 nm, at 300 K": {"pure": 58.9, "with_defects": 25.2}}, "below_which_half_of_the_heat_is_carried_by_relaxation_times_at_300_K": {"frequency_THz": {"pure": 2.1}, "free_path_nm": {"pure": 770}}, "mean_scattering_rates_of_phonons_at_300_K_per_ns": {"0.5 THz": {"by_the_defects": 0.017, "by_their_mass_alone": 0.016, "by_their_bonds_alone": 0.001, "in_the_pure_crystal": 0.77}, "1 THz": {"by_the_defects": 0.37, "by_their_mass_alone": 0.32, "by_their_bonds_alone": 0.019, "in_the_pure_crystal": 5.0}, "1.5 THz": {"by_the_defects": 3.4, "by_their_mass_alone": 2.5, "by_their_bonds_alone": 0.15, "in_the_pure_crystal": 3.6}, "2 THz": {"by_the_defects": 47, "by_their_mass_alone": 18, "by_their_bonds_alone": 0.95, "in_the_pure_crystal": 3.9}, "3 THz": {"by_the_defects": 52, "by_their_mass_alone": 35, "by_their_bonds_alone": 24, "in_the_pure_crystal": 28}, "4 THz": {"by_the_defects": 32, "by_their_mass_alone": 15, "by_their_bonds_alone": 13, "in_the_pure_crystal": 160}}}, "lowest_resonance": {"frequency_THz": 2.4}, "the_guest's_neighbours": [{"to": "4 Ga", "distance_Å": 2.56, "stretching_constant_eV_per_Å2": 7.3}], "P's_neighbours_in_the_pure_crystal": [{"to": "4 Ga", "distance_Å": 2.37, "stretching_constant_eV_per_Å2": 6.4}], "principal_stiffnesses_against_moving_that_atom_alone_eV_per_Å2": {"Sb": [13.0, 13.0, 13.0], "P in the pure crystal": [13.1, 13.1, 13.1]}}, "HSE06": {"mean_conductivity_at_300_K_W_per_m_K": {"pure": 113, "1e17 per cm³": 112, "1e18 per cm³": 107, "1e19 per cm³": 81.0, "1e20 per cm³": 44.6, "1e21 per cm³": 20.1}, "defects_per_cm3_that_lower_it_by": {"a tenth": 2e+18, "half": 4.5e+19}, "with_1e20_defects_per_cm3": {"fall_at_300_K_percent": 61, "added_thermal_resistivity_at_300_K_m_K_per_kW": 14, "conductivity_at_300_K_with_part_of_the_scattering_W_per_m_K": {"the change of mass alone": 48.6, "the change of the bonds alone": 92.4}, "other_conductivities_W_per_m_K": {"at 200 K": {"pure": 189, "with_defects": 64.8}, "at 400 K": {"pure": 78.3, "with_defects": 34.8}, "at 600 K": {"pure": 46.7, "with_defects": 24.6}, "with boundaries that limit free paths to 20 nm, at 300 K": {"pure": 8.41, "with_defects": 6.79}, "with boundaries that limit free paths to 100 nm, at 300 K": {"pure": 23.6, "with_defects": 14.6}, "with boundaries that limit free paths to 1000 nm, at 300 K": {"pure": 63.2, "with_defects": 26.7}}, "below_which_half_of_the_heat_is_carried_by_relaxation_times_at_300_K": {"frequency_THz": {"pure": 2.1}, "free_path_nm": {"pure": 840}}, "mean_scattering_rates_of_phonons_at_300_K_per_ns": {"0.5 THz": {"by_the_defects": 0.017, "by_their_mass_alone": 0.015, "by_their_bonds_alone": 0.00093, "in_the_pure_crystal": 0.75}, "1 THz": {"by_the_defects": 0.35, "by_their_mass_alone": 0.3, "by_their_bonds_alone": 0.018, "in_the_pure_crystal": 4.4}, "1.5 THz": {"by_the_defects": 3.2, "by_their_mass_alone": 2.3, "by_their_bonds_alone": 0.13, "in_the_pure_crystal": 3.4}, "2 THz": {"by_the_defects": 40, "by_their_mass_alone": 17, "by_their_bonds_alone": 0.81, "in_the_pure_crystal": 3.5}, "3 THz": {"by_the_defects": 53, "by_their_mass_alone": 37, "by_their_bonds_alone": 21, "in_the_pure_crystal": 24}, "4 THz": {"by_the_defects": 31, "by_their_mass_alone": 15, "by_their_bonds_alone": 12, "in_the_pure_crystal": 120}}}, "lowest_resonance": "none up to 4.2 THz, below which over 90% of the pure crystal's heat is carried", "the_guest's_neighbours": [{"to": "4 Ga", "distance_Å": 2.54, "stretching_constant_eV_per_Å2": 7.7}], "P's_neighbours_in_the_pure_crystal": [{"to": "4 Ga", "distance_Å": 2.37, "stretching_constant_eV_per_Å2": 6.7}], "principal_stiffnesses_against_moving_that_atom_alone_eV_per_Å2": {"Sb": [13.4, 13.4, 13.4], "P in the pure crystal": [13.5, 13.5, 13.5]}}, "PBEsol": {"mean_conductivity_at_300_K_W_per_m_K": {"pure": 98.3, "1e17 per cm³": 97.5, "1e18 per cm³": 91.9, "1e19 per cm³": 70.4, "1e20 per cm³": 40.5, "1e21 per cm³": 18.7}, "defects_per_cm3_that_lower_it_by": {"a tenth": 1.7e+18, "half": 5e+19}, "with_1e20_defects_per_cm3": {"fall_at_300_K_percent": 59, "added_thermal_resistivity_at_300_K_m_K_per_kW": 14, "conductivity_at_300_K_with_part_of_the_scattering_W_per_m_K": {"the change of mass alone": 45.0, "the change of the bonds alone": 76.1}, "other_conductivities_W_per_m_K": {"at 200 K": {"pure": 168, "with_defects": 58.9}, "at 400 K": {"pure": 66.4, "with_defects": 31.4}, "at 600 K": {"pure": 38.3, "with_defects": 21.8}, "with boundaries that limit free paths to 20 nm, at 300 K": {"pure": 8.13, "with_defects": 6.56}, "with boundaries that limit free paths to 100 nm, at 300 K": {"pure": 22.0, "with_defects": 13.7}, "with boundaries that limit free paths to 1000 nm, at 300 K": {"pure": 56.3, "with_defects": 24.3}}, "below_which_half_of_the_heat_is_carried_by_relaxation_times_at_300_K": {"frequency_THz": {"pure": 2.0}, "free_path_nm": {"pure": 760}}, "mean_scattering_rates_of_phonons_at_300_K_per_ns": {"0.5 THz": {"by_the_defects": 0.022, "by_their_mass_alone": 0.019, "by_their_bonds_alone": 0.0016, "in_the_pure_crystal": 0.88}, "1 THz": {"by_the_defects": 0.5, "by_their_mass_alone": 0.41, "by_their_bonds_alone": 0.031, "in_the_pure_crystal": 3.4}, "1.5 THz": {"by_the_defects": 6.4, "by_their_mass_alone": 3.6, "by_their_bonds_alone": 0.27, "in_the_pure_crystal": 3.5}, "2 THz": {"by_the_defects": 110, "by_their_mass_alone": 34, "by_their_bonds_alone": 2.4, "in_the_pure_crystal": 5.6}, "3 THz": {"by_the_defects": 41, "by_their_mass_alone": 22, "by_their_bonds_alone": 30, "in_the_pure_crystal": 32}, "4 THz": {"by_the_defects": 35, "by_their_mass_alone": 15, "by_their_bonds_alone": 19, "in_the_pure_crystal": 110}}}, "lowest_resonance": {"frequency_THz": 2.1}, "the_guest's_neighbours": [{"to": "4 Ga", "distance_Å": 2.55, "stretching_constant_eV_per_Å2": 7.3}], "P's_neighbours_in_the_pure_crystal": [{"to": "4 Ga", "distance_Å": 2.37, "stretching_constant_eV_per_Å2": 6.5}], "principal_stiffnesses_against_moving_that_atom_alone_eV_per_Å2": {"Sb": [12.2, 12.2, 12.2], "P in the pure crystal": [12.5, 12.5, 12.5]}}}, "agreement": "At 300 K, 1e20 of these defects per cm³ lower the mean conductivity by 60% in r²SCAN, 61% in HSE06 and 59% in PBEsol. So the methods agree closely on the added resistivity, whose largest value is 1.07 times the smallest. Beside that of the P that it replaces, the guest's mean stiffness is the same in r²SCAN, 1% lower in HSE06 and 2% lower in PBEsol. In every method the change of mass alone scatters more than that of the bonds. The lowest resonance is at 2.4 THz in r²SCAN and 2.1 THz in PBEsol, but HSE06 has none in the range that was searched.", "structure": {"host": {"cell_in_Å": {"r²SCAN": {"a": 5.467}, "HSE06": {"a": 5.463}, "PBEsol": {"a": 5.474}}, "sites_in_r²SCAN": [["Ga", "4a", 0.0, 0.0, 0.0], ["P", "4c", 0.25, 0.25, 0.25]], "starting_structure": "a measured one from the Crystallography Open Database"}, "the_guest's_place_in_r²SCAN_as_fractions_of_the_cell": [0.25, 0.25, 0.25], "nearby_atoms_in_r²SCAN_in_Å_from_the_guest_with_x_along_a_and_y_in_the_plane_of_a_and_b": [["Sb", 0.0, 0.0, 0.0], ["Ga", -1.48, -1.48, -1.48], ["Ga", 1.48, 1.48, -1.48], ["Ga", 1.48, -1.48, 1.48], ["Ga", -1.48, 1.48, 1.48], ["P", 2.77, 2.77, 0.0], ["P", -2.77, -2.77, 0.0], ["P", -2.77, 0.0, -2.77], ["P", 0.0, 2.77, -2.77], ["P", 2.77, 0.0, 2.77], ["P", 0.0, -2.77, 2.77], ["P", 2.77, -2.77, 0.0], ["P", 0.0, -2.77, -2.77], ["P", 2.77, 0.0, -2.77], ["P", -2.77, 2.77, 0.0], ["P", -2.77, 0.0, 2.77], ["P", 0.0, 2.77, 2.77]]}, "notes": {"on all the methods": ["These values are for this defect alone, spread at random, with no clusters or precipitates. The higher concentrations may be far more than the crystal can dissolve.", "Spin–orbit coupling is left out.", "In r²SCAN, the added resistivity at 1e20 per cm³ changes by 0.1% without the finest mesh of wavevectors, by relaxation times, and by 1.6% if the second neighbours' own force constants come from the strain alone.", "The pure crystal's own force constants and scattering rates were calculated once beforehand, in 113 core-hours, which the runs below leave out."]}, "run_times": ["r²SCAN relaxation in VASP, 2 runs (64 to 216 atoms): 269 to 698 s each on 32 vCPUs (AMD EPYC).", "r²SCAN relaxation in VASP (64 atoms): 63 s on 16 vCPUs (Intel Xeon).", "r²SCAN force constants in VASP (64 atoms): 647 s on 16 vCPUs (Intel Xeon).", "the change in the force constants, and the supercell's stability, 4 runs: 1 to 2 s each on 4 vCPUs (AMD EPYC).", "r²SCAN force constants in VASP, 2 runs (216 atoms): 1,041 to 1,317 s each on 32 vCPUs (AMD EPYC, Intel Xeon).", "the T-matrix, and the Boltzmann equation in phono3py, 3 runs: 336 to 422 s each on 16 vCPUs (AMD EPYC).", "the scattering's phase shifts, for any resonances, 3 runs: 85 to 87 s each on 16 vCPUs (Intel Xeon).", "HSE06 relaxation in VASP (64 atoms): 337 s on 16 vCPUs (Intel Xeon).", "HSE06 force constants in VASP (64 atoms): 975 s on 16 vCPUs (AMD EPYC).", "PBEsol relaxation in VASP (64 atoms): 40 s on 16 vCPUs (AMD EPYC).", "PBEsol force constants in VASP (64 atoms): 145 s on 16 vCPUs (AMD EPYC)."]}